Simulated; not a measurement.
{"formula": "Ca3Cr2Ti3O12", "space_group": "Ia-3d", "property": "refractive index and optical absorption", "method": {"name": "r²SCAN+U by independent particles, moved to HSE06's gap, without excitons, local fields, phonons or spin–orbit coupling", "program": "dft", "known_error": "We have no test on magnets, and in our tests on 54 other crystals with direct gaps over 1.2 eV, it missed the refractive index measured below the gap by 3% on average."}, "notes": ["In a magnet one shift for all transitions is crude, and those within an ion's own shell, which colour many such crystals, are missing. Its magnetic order, with its orbitals, has less symmetry than the given structure, and so adds to any difference between polarisations. Domains, or warmth, would average that part out.", "The onsets share the error of HSE06's gap. In our tests on 44 magnetic insulators of 3d metals, HSE06 missed the measured gap, mostly an edge of absorption, by 0.7 eV on average, and was usually too wide.", "The remaining notes are on the crystal's structure and ground state.", "In our tests on oxides, the gap in r²SCAN with a U missed measured ones by 0.5 eV on average, and was about as often too wide as too narrow.", "r²SCAN+U can choose the wrong magnetic order, or give one to a crystal that really has none."], "caution": "Some of these results are doubtful; see the notes after them.", "structure": {"cell": {"a": 12.458}, "sites": [["Ca", "24c", 0.125, 0, 0.25], ["Cr", "16a", 0, 0, 0], ["Ti", "24d", 0.375, 0, 0.25], ["O", "96h", 0.0319, 0.0501, 0.649]], "relaxed_in": "r²SCAN+U (U = 1 eV on Cr and 1.4 eV on Ti)", "starting_structure": "a calculated one from the Materials Project"}, "values": {"refractive_index_at_long_wavelengths": 1.99, "electronic_permittivity": 3.95, "refractive_index_at_589_nm": 2.03, "abbe_number": 34, "onset_of_direct_absorption_at_1_per_μm_eV": 4.76, "onset_above_band_gap_eV": 0.23, "onset_of_direct_absorption_at_10_per_μm_eV": 5.53, "direct_absorption_at_589_nm_per_μm": 0, "efficiency_of_an_ideal_solar_cell_0.5_μm_thick_by_direct_absorption_percent": 0.0}, "ground_state": {"method": "r²SCAN+U", "program": "dft", "energy_above_hull_meV_per_atom": 21, "magnetic_order": "ferrimagnetic", "kind_of_order_is_decided_in_this_method": false}, "notes_on_the_results": {"notes": ["Every transition is moved up by 1.38 eV, which makes the least direct gap 4.52 eV, as in HSE06. That is also its band gap.", "The transition across r²SCAN+U's least direct gap, at Γ, is forbidden or nearly so: its Kane energy 2|p|²/m is under 0.01 eV. The first transition at that point whose mean Kane energy is 1 eV or more lies 1.63 eV higher.", "The polarisations' onsets lie close together: their spread, from where one reaches 1 per μm to where all do, is 0.05 eV.", "Up to 12 eV, the mean ε₂, smoothed by 0.1 eV, has peaks of 6.5 at 8.2 eV and 3.7 at 11.6 eV.", "The order of its spins splits polarisations that the given structure makes alike, so the spread of the onsets is unsure, and the birefringence may owe something to that order.", "The remaining notes are on the crystal's structure and ground state.", "The magnetic order is undecided, since the lowest states are too close to rank with confidence.", "The gap depends on the order: in r²SCAN+U and on the same k-points, another state, with opposed spins and no net moment, has a gap that is 0.22 eV wider."]}, "run_times": {"this_property": ["HSE06 single point (80 atoms, 2×2×2 k-mesh, spin-polarised): 91 s on 32 vCPUs (AMD EPYC).", "r²SCAN+U single point with independent-particle optics (80 atoms, 4×4×4 k-mesh, 712 bands, k·p interpolation between the k-points, spin-polarised): 13 min on 32 vCPUs (Intel Xeon).", "r²SCAN+U single point with independent-particle optics (80 atoms, 4×4×4 k-mesh, 1 k-point for the optics, 278 empty bands, spin-polarised): 27 min on 32 vCPUs (Intel Xeon).", "Together these used 22 vCPU-hours."]}}